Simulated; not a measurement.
{"formula": "MoF6", "space_group": "Im-3m", "property": "spin–orbit splittings at the band edges", "method": {"name": "r²SCAN with spin–orbit coupling", "program": "dft", "known_error": "In our tests on 11 semiconductors with no atom heavier than tellurium, r²SCAN's split-off energies were typically 5% under the measured ones (in Carrier and Wei, arXiv:cond-mat/0403409), while its gaps are usually too narrow, and its spin splittings have had only one test against measurement (Sakano et al., arXiv:1205.3005)."}, "notes": ["The bands, and so the gap, were made self-consistent with spin–orbit coupling, with no atom moved.", "The crystal has an inversion, which with time reversal keeps every level twofold, so no band's spins are split.", "Coordinates of k are in the reciprocal axes of the conventional cell.", "The remaining notes are on the crystal's structure and ground state.", "A real form can lie above another if it is made at high pressure or temperature. DFT can also misrank two forms, as r²SCAN puts rutile above anatase, and hcp Co above bcc.", "In a crystal of molecules, the gap in r²SCAN+rVV10 was typically 35 to 45% narrower than by G₀W₀ in our tests."], "structure": {"cell": {"a": 6.324}, "sites": [["Mo", "2a", 0, 0, 0], ["F", "12e", 0.2891, 0, 0]], "relaxed_in": "r²SCAN+rVV10", "starting_structure": "a calculated one from the Materials Project"}, "values": {"r²SCAN_gap_without_the_coupling_eV": 4.72, "r²SCAN_gap_with_the_coupling_eV": 4.67, "valence_top_at": "Γ", "conduction_bottom_at": "near k = (0.5, 0.5, 0.33)", "valence_split_off_energy_eV": 0.033, "valence_spin_splitting_meV": 0, "valence_spin_splitting_coefficient_α_eV_Å": 0, "conduction_spin_splitting_meV": 0, "conduction_spin_splitting_coefficient_α_eV_Å": 0}, "ground_state": {"method": "r²SCAN+rVV10", "program": "dft", "energy_above_hull_meV_per_atom": 46, "magnetic_order": "none"}, "notes_on_the_results": {"notes": ["Without the coupling, the valence edge at Γ is a threefold level. With it, the edge there is fourfold, counting spins, and a twofold level lies 33 meV lower, which is the split-off energy.", "Without the coupling, the conduction edge isn't a threefold level that lies clear of the other bands, so it gets no split-off energy.", "The remaining notes are on the crystal's structure and ground state.", "The crystal lies 46 meV per atom above another structure of this formula, a measured one (COD 4343834) in space group Pnma."]}, "run_times": {"this_property": ["r²SCAN single point, 2 runs (7 atoms): 3 s (5×5×5 k-mesh) and 4 s (7×7×7 k-mesh) on 4 vCPUs (Intel Xeon).", "r²SCAN single point with band energies, 3 runs (7 atoms, 5×5×5 k-mesh): from 3 s (bands at 30 k-points) to 3 s (bands at 12 k-points) on 4 vCPUs, summing to 9 s.", "r²SCAN+SOC single point with band energies (7 atoms, 5×5×5 k-mesh, with a search for the band edges over many further k-points): 4 s on 16 vCPUs (AMD EPYC).", "Together these used 2.1 vCPU-minutes."]}}